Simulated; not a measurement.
{"formula": "UBrF2", "space_group": "Cmcm", "property": "refractive index and optical absorption", "method": {"name": "r²SCAN+U by independent particles, moved to HSE06's gap, without excitons, local fields, phonons or spin–orbit coupling", "program": "dft", "known_error": "We have no test on magnets, and in our tests on 54 other crystals with direct gaps over 1.2 eV, it missed the refractive index measured below the gap by 3% on average."}, "notes": ["In a magnet one shift for all transitions is crude, and those within an ion's own shell, which colour many such crystals, are missing. With uranium, spin–orbit coupling could lower the edge by anything from almost nothing to about 1.2 eV, and no value from this spectrum is corrected for that. If p, d or f levels of uranium form a band edge, spin–orbit coupling mixes them, which can brighten a weak or forbidden transition, though not one that parity forbids, and can shrink the spread between polarisations. r²SCAN+U misplaces the f levels of uranium, so the transitions from or to them are unreliable.", "Spin–orbit coupling, which is left out, splits a partly filled f shell, and may change the gap and this spectrum markedly.", "The onsets share the error of HSE06's gap. We have no test on such magnets, and in our tests on four magnetic dioxides of actinides HSE06 missed the measured gap by 0.3 eV on average.", "The remaining notes are on the crystal's structure and ground state.", "The ground state's moments on uranium are the spins alone, without the orbital moments that spin–orbit coupling brings. The real moments on uranium, and their order, may be quite different, or they may vanish.", "In our tests on UO₂, CeO₂ and CeF₃, the gap in r²SCAN+U was about 1 to 3 eV too narrow (against the measured gaps in Chen and Kaltsoyannis, J. Phys. Chem. C 126, 11426, 2022; Lukens et al., Chemical Science, 2023; and Itoh et al., Journal of Luminescence, 2009).", "With spin–orbit coupling a gap in r²SCAN+U is usually too narrow, so it needn't be nearer the real one than the gap without.", "r²SCAN+U can choose the wrong magnetic order, or give one to a crystal that really has none."], "caution": "The crystal's structure or ground state is in some doubt; see the notes after the results.", "values": {"refractive_index_at_long_wavelengths": 1.85, "electronic_permittivity": 3.44, "refractive_index_at_589_nm": 1.9, "refractive_index_at_589_nm_by_polarisation": {"along a": 1.88, "along b": 2.0, "along c": 1.81}, "birefringence_at_long_wavelengths": 0.171, "birefringence_at_589_nm": 0.193, "abbe_number": 25, "onset_of_direct_absorption_at_1_per_μm_eV": 3.36, "onset_above_band_gap_eV": 0.1, "onset_of_direct_absorption_at_10_per_μm_eV": 4.49, "direct_absorption_at_589_nm_per_μm": 0, "efficiency_of_an_ideal_solar_cell_0.5_μm_thick_by_direct_absorption_percent": 1.9}, "structure": {"cell": {"a": 4.02, "b": 10.934, "c": 7.226}, "sites": [["U", "4c", 0, 0.2239, 0.25], ["Br", "4c", 0, 0.946, 0.25], ["F", "8f", 0, 0.3158, 0.5655]], "relaxed_in": "r²SCAN+U (U = 1 eV on uranium)", "starting_structure": "a calculated one from the Alexandria database"}, "ground_state": {"method": "r²SCAN+U", "program": "dft", "energy_above_hull_meV_per_atom": 12, "magnetic_order": "ferromagnetic", "kind_of_order_is_decided_in_this_method": false}, "notes_on_the_results": {"notes": ["Every transition is moved up by 1.07 eV, which makes the least direct gap 3.29 eV, as in HSE06. The band gap in HSE06 is 3.26 eV, and without phonons nothing is absorbed between the two.", "The transition across r²SCAN+U's least direct gap, at Γ, is forbidden or nearly so: its Kane energy 2|p|²/m is under 0.01 eV. No transition at that point up to 3.0 eV higher has a mean Kane energy of 1 eV.", "Some polarisation reaches 1 per μm at 3.33 eV, and at 3.51 eV all of them do, a spread of 0.18 eV. By axis, it is first reached at 3.33 eV along a, 3.51 eV along b and 3.44 eV along c.", "Up to 10 eV, the mean ε₂, smoothed by 0.1 eV, has peaks of 0.71 at 3.7 eV, 1.1 at 4.7 eV, 0.52 at 5.8 eV and 5.0 at 8.5 eV.", "The remaining notes are on the crystal's structure and ground state.", "The magnetic order is undecided, since the lowest states are too close to rank with confidence.", "The gap depends on the order: in r²SCAN+U and on the same k-points, another state, with opposed spins and no net moment, has a gap that is 0.09 eV wider."]}, "run_times": {"this_property": ["HSE06 single point with band energies, 2 runs (8 atoms, 48 k-points, bands at 1 k-point, spin-polarised): 71 to 72 s each on 16 vCPUs (Intel Xeon).", "PBEsol+U single point, 2 runs (8 atoms, 24 k-points, spin-polarised): 11 to 19 s each on 4 vCPUs (Intel Xeon).", "PBEsol+U search for the lowest filling of the orbitals (8 atoms, 24 k-points, spin-polarised, light settings): 13 s on 4 vCPUs (Intel Xeon).", "r²SCAN+U single point with independent-particle optics, 2 runs (8 atoms, 288 k-points, spin-polarised): 90 s (1 k-point for the optics, 38 empty bands) and 21 min (56 empty bands, k·p interpolation between the k-points) on 4 vCPUs (Intel Xeon).", "Together these used 2.2 vCPU-hours."]}}